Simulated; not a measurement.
{"formula": "Na2PbPuSe4", "space_group": "P2/m", "property": "orbital make-up of the electronic states", "method": {"name": "r²SCAN+rVV10, with Löwdin's projections of the states", "program": "our DFT code", "known_error": "In our tests on 61 crystals, our DFT code and VASP agreed within 0.05 eV on a centre and 1 point on a share nine times in ten, but another choice of orbitals often changes a share by 10 to 60% of itself, and typically moves a centre by 0.1 eV, or by 0.3 for an early metal's d and 0.7 for a metal's p."}, "notes": ["Our DFT code projects the states on free atoms' orbitals, made orthogonal by Löwdin's method, and our own script averages over energy, so counts and shares are approximate.", "A shell's centre is the mean energy of the middle 80% of its filled states, over all its element's atoms, and its marks are the means around their 10% and 90% points. Its count includes its share of the bonds, so a formally empty shell has one too.", "Energies are from the valence-band top, and states are counted down to −12 eV, or −17 for Pb 6s, Pb 6p, Pu 6d and Se 4p. A shell may have gaps between its marks, so its centre is a mean and needn't be a level. Weight in a distant band can pull a mark far out, and the centre too.", "In reality the 5f states of Pu are much changed by spin–orbit coupling and by correlation, which are left out, so their figures are only a rough guide.", "The shares of the highest filled and the lowest empty state are means over any states that are degenerate with them. Those within 0.3 eV can differ, since a flatter band nearby can outweigh that state.", "The rest of the states lies in shells that aren't named, such as most elements' outer s, or in no orbital, as between the atoms. Most metals' empty p shells aren't projected on, so their neighbours' counts and shares take in part of that weight.", "The d shell of Pu is wide enough to take in part of the neighbours' states, so its weight in the filled states can be too high.", "These states are calculated without spin–orbit coupling, which would split Pb 6p and Se 4p.", "The remaining notes are on the crystal's structure and ground state.", "A partly filled 5f shell has several states in r²SCAN, and a calculation can end in one that is up to 0.1 eV per atom above the lowest, with another gap and another ranking of the magnetic orders.", "r²SCAN puts the filled 5f levels of plutonium too high and the empty ones too low, so the real gap may be much wider than r²SCAN's.", "r²SCAN+rVV10 can choose the wrong magnetic order, or give one to a crystal that really has none."], "caution": "The crystal's structure or ground state is in some doubt; see the notes after the results.", "structure": {"cell": {"a": 7.208, "b": 4.233, "c": 7.402, "beta": 109.41}, "sites": [["Na", "1a", 0, 0, 0], ["Na", "1f", 0, 0.5, 0.5], ["Pb", "1e", 0.5, 0.5, 0], ["Pu", "1g", 0.5, 0, 0.5], ["Se", "2m", 0.2613, 0, 0.7309], ["Se", "2n", 0.2664, 0.5, 0.2709]], "relaxed_in": "r²SCAN+rVV10", "starting_structure": "a calculated one from the Alexandria database"}, "values": {"filled_shells": {"Pb 6s": {"electrons_per_atom": 1.9, "centre_eV": -6.69, "lower_mark_eV": -9.1, "upper_mark_eV": -0.7}, "Pb 6p": {"electrons_per_atom": 1.6, "centre_eV": null, "lower_mark_eV": null, "upper_mark_eV": -1.6}, "Pu 6d": {"electrons_per_atom": 2.3, "centre_eV": null, "lower_mark_eV": null, "upper_mark_eV": -1.3}, "Pu 5f": {"electrons_per_atom": 5.1, "centre_eV": -1.53, "lower_mark_eV": -2.3, "upper_mark_eV": -0.6}, "Se 4p": {"electrons_per_atom": 4.7, "centre_eV": -2.03, "lower_mark_eV": -3.4, "upper_mark_eV": -0.8}}, "shares_within_0.3_eV_of_the_valence_band_top_percent": {"Se 4p": 56, "Pu 5f": 23, "Pb 6s": 14, "Pu 6d": 4, "Pb 6p": 1, "the rest": 2}, "shares_within_0.3_eV_of_the_conduction_band_bottom_percent": {"Pu 5f": 74, "Se 4p": 22, "Pb 6s": 1, "Pu 6d": 1, "the rest": 2}, "shares_of_the_highest_filled_state_percent": {"Se 4p": 48, "Pu 5f": 37, "Pb 6s": 12, "Pu 6d": 2, "the rest": 2}, "shares_of_the_lowest_empty_state_percent": {"Pu 5f": 75, "Se 4p": 21, "Pb 6s": 1, "the rest": 2}}, "ground_state": {"method": "r²SCAN+rVV10", "program": "our DFT code", "energy_above_hull_meV_per_atom": 14, "magnetic_order": "antiferromagnetic"}, "notes_on_the_results": {"notes": ["Part of Pb 6p lies far down, among the s bands, which pull its lower mark down to −11.8 eV, and can pull its centre too, which comes out at −3.71 eV, so neither is given as a value.", "Part of Pu 6d lies far down, among the s bands, which pull its lower mark down to −12.3 eV, and can pull its centre too, which comes out at −4.34 eV, so neither is given as a value.", "The remaining notes are on the crystal's structure and ground state.", "The ground state's moments on plutonium are the spins alone, without the orbital moments that spin–orbit coupling brings. The real moments on plutonium, and their order, may be quite different, or they may vanish."]}, "run_times": {"this_property": ["Our DFT code, r²SCAN+rVV10 single point with density of states (16 atoms, 5×5×5 k-mesh, 8×8×8 k-mesh for the density of states, spin-polarised): 2.8 min on 16 vCPUs (Intel Xeon)."]}}